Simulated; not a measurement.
{"formula": "Rb3Hg2Br7", "space_group": "Cmmm", "property": "spin–orbit splittings at the band edges", "method": {"name": "r²SCAN with spin–orbit coupling", "program": "dft", "known_error": "In our tests on 11 semiconductors with no atom heavier than tellurium, r²SCAN's split-off energies were typically 5% under the measured ones (in Carrier and Wei, arXiv:cond-mat/0403409), while its gaps are usually too narrow, and its spin splittings have had only one test against measurement (Sakano et al., arXiv:1205.3005)."}, "notes": ["The bands, and so the gap, were made self-consistent with spin–orbit coupling, with no atom moved.", "The crystal has an inversion, which with time reversal keeps every level twofold, so no band's spins are split.", "Coordinates of k are in the reciprocal axes of the conventional cell."], "caution": "The crystal's structure or ground state is in some doubt; see the notes after the results.", "values": {"r²SCAN_gap_without_the_coupling_eV": 0.24, "r²SCAN_gap_with_the_coupling_eV": 0.2, "valence_top_at": "near k = (0.36, 0.01, 0.5)", "conduction_bottom_at": "Γ", "valence_spin_splitting_meV": 0, "valence_spin_splitting_coefficient_α_eV_Å": 0, "conduction_spin_splitting_meV": 0, "conduction_spin_splitting_coefficient_α_eV_Å": 0}, "structure": {"cell": {"a": 5.652, "b": 26.739, "c": 5.468}, "sites": [["Rb", "2a", 0, 0, 0], ["Rb", "4i", 0, 0.1804, 0], ["Hg", "4j", 0, 0.395, 0.5], ["Br", "2c", 0.5, 0, 0.5], ["Br", "4i", 0, 0.4024, 0], ["Br", "4j", 0, 0.0965, 0.5], ["Br", "4j", 0, 0.2949, 0.5]], "relaxed_in": "r²SCAN+rVV10", "starting_structure": "a calculated one from the Alexandria database"}, "ground_state": {"method": "r²SCAN+rVV10", "program": "dft", "energy_above_hull_meV_per_atom": 55, "magnetic_order": "none"}, "notes_on_the_results": {"notes": ["Without the coupling, neither edge is a threefold level that lies clear of the other bands, so no split-off energy is given.", "The remaining notes are on the crystal's structure and ground state.", "The crystal's strongest bonds, judged by their lengths, formed layers before its relaxation, and now form a three-dimensional network.", "In r²SCAN+rVV10, a gap as narrow as this crystal's is often half the real one, or less."]}, "run_times": {"this_property": ["r²SCAN single point, 2 runs (12 atoms): 13 s (32 k-points) and 27 s (100 k-points) on 4 vCPUs (Intel Xeon).", "r²SCAN single point with band energies (12 atoms, 60 k-points, bands at 77 k-points): 23 s on 16 vCPUs (Intel Xeon).", "r²SCAN single point with band energies (12 atoms, 60 k-points, bands at 27 k-points): 28 s on 4 vCPUs (Intel Xeon).", "r²SCAN+SOC single point with band energies (12 atoms, 48 k-points, with a search for the band edges over many further k-points): 29 s on 16 vCPUs (AMD EPYC).", "Together these used 18 vCPU-minutes."]}}